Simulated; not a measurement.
{"formula": "La2Au3GaAl4", "space_group": "P-4m2", "property": "Bader charges", "method": {"name": "r²SCAN, with Bader's analysis of the density", "program": "our DFT code", "known_error": "In our tests on over 100 crystals, our DFT code's and VASP's mean charges of an element differed by 0.01 e in the median, and by about 0.3 e at most, in perchlorates, where our DFT code's match a calculation with all the electrons."}, "notes": ["Sites are numbered by element in the order of the structure's list, and are given only where an element's atoms differ by 0.05 e or more.", "A Bader charge is not an oxidation state: in a salt it's usually smaller, and in an alloy it also counts how the atoms share the space.", "Our own script averages the atoms' charges, and gives any maximum of the density on a bond between two like atoms of a non-metal or metalloid to those atoms.", "Electrons between the atoms, as in an electride, count as an atom's unless the density has a maximum there.", "The values leave out spin–orbit coupling."], "values": {"mean_charges_e": {"La": 1.55, "Au": -2.68, "Ga": -1.02, "Al": 1.49}, "charges_of_unlike_sites_e": {"Au1": -2.09, "Au2": -2.97, "Al1": 1.62, "Al2": 1.61, "Al3": 1.36}, "mean_basin_volumes_Å3": {"La": 22.4, "Au": 33.2, "Ga": 23.2, "Al": 9.7}}, "structure": {"cell": {"a": 4.414, "c": 10.6}, "sites": [["La", "2g", 0, 0.5, 0.247], ["Au", "1a", 0, 0, 0], ["Au", "2g", 0, 0.5, 0.6283], ["Ga", "1b", 0.5, 0.5, 0], ["Al", "1c", 0.5, 0.5, 0.5], ["Al", "1d", 0, 0, 0.5], ["Al", "2g", 0, 0.5, 0.866]], "relaxed_in": "r²SCAN", "starting_structure": "a calculated one from the Alexandria database"}, "ground_state": {"method": "r²SCAN", "program": "our DFT code", "energy_above_hull_meV_per_atom": 0, "magnetic_order": "none"}, "run_times": {"this_property": ["Our DFT code, r²SCAN single point with Bader charges (10 atoms, 432 k-points): 39 s on 4 vCPUs (AMD EPYC)."]}}